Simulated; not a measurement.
{"formula": "YAu6Si2", "space_group": "P4/mmm", "property": "orbital make-up of the electronic states", "method": {"name": "r²SCAN, with Löwdin's projections of the states", "program": "our DFT code", "known_error": "In our tests on 61 crystals, our DFT code and VASP agreed within 0.05 eV on a centre and 1 point on a share nine times in ten, but another choice of orbitals often changes a share by 10 to 60% of itself, and typically moves a centre by 0.1 eV, or by 0.3 for an early metal's d and 0.7 for a metal's p."}, "notes": ["Our DFT code projects the states on free atoms' orbitals, made orthogonal by Löwdin's method, and our own script averages over energy, so counts and shares are approximate.", "A shell's centre is the mean energy of the middle 80% of its filled states, over all its element's atoms, and its marks are the means around their 10% and 90% points. Its count includes its share of the bonds, so a formally empty shell has one too.", "Energies are from the Fermi level, and states are counted down to −12 eV, or −17 for Y 4d and Si 3p. A shell may have gaps between its marks, so its centre is a mean and needn't be a level. Weight in a distant band can pull a mark far out, and the centre too.", "Densities of states are of both spins, and are converged to about 5%, except beside narrow peaks and in dips. Those at the Fermi level are averaged over about 0.1 eV, so beside a steep edge they take in its tail.", "The d shell of Y is wide enough to take in part of the neighbours' states, so its weight in the filled states and at the Fermi level can be too high.", "These states are calculated without spin–orbit coupling, which would split Au 5d."], "caution": "Some of these results are doubtful; see the notes after them.", "values": {"filled_shells": {"Y 4d": {"electrons_per_atom": 2.1, "centre_eV": -3.22, "lower_mark_eV": -8.2, "upper_mark_eV": -0.4}, "Au 5d": {"electrons_per_atom": 9.7, "centre_eV": -4.94, "lower_mark_eV": -6.8, "upper_mark_eV": -2.8}, "Si 3p": {"electrons_per_atom": 3.1, "centre_eV": -4.63, "lower_mark_eV": -8.1, "upper_mark_eV": -1.1}}, "states_at_the_fermi_level_per_eV_per_atom": 0.31, "mean_states_per_eV_per_atom_in_ranges_from_the_fermi_level": {"−1.5 to 0 eV": 0.32, "−0.3 to 0 eV": 0.32, "0 to 0.3 eV": 0.3, "0 to 1.5 eV": 0.28}, "shares_at_the_fermi_level_percent": {"Y 4d": 22, "Au 5d": 18, "Si 3p": 15, "the rest": 45}, "states_at_the_fermi_level_per_eV_per_atom_of_its_element": {"Y 4d": 0.62, "Au 5d": 0.087, "Si 3p": 0.21}}, "structure": {"cell": {"a": 4.301, "c": 8.779}, "sites": [["Y", "1a", 0, 0, 0], ["Au", "1b", 0, 0, 0.5], ["Au", "1d", 0.5, 0.5, 0.5], ["Au", "4i", 0, 0.5, 0.27], ["Si", "2h", 0.5, 0.5, 0.1312]], "relaxed_in": "r²SCAN", "starting_structure": "a calculated one from the Alexandria database"}, "ground_state": {"method": "r²SCAN", "program": "our DFT code", "energy_above_hull_meV_per_atom": 10, "magnetic_order": "none"}, "notes_on_the_results": {"notes": ["Within 1.5 eV of the Fermi level the density of states, per eV and atom and averaged over about 0.1 eV, is highest (0.38) at −1.05 eV. Within 1.5 eV of the Fermi level it is lowest (0.23) at the upper end of that range.", "The rest of the states lies in shells that aren't named, such as most elements' outer s, or in no orbital, as between the atoms. At the Fermi level it is so large that the named shells are a poor description. Most metals' empty p shells aren't projected on, so their neighbours' counts and shares take in part of that weight."]}, "run_times": {"this_property": ["Our DFT code, r²SCAN single point with density of states (9 atoms, 256 k-points, 1,800-point k-mesh for the density of states): 14 s on 16 vCPUs (AMD EPYC)."]}}